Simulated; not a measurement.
{"formula": "Cs3LaAc2Te6", "space_group": "C2/m", "property": "relaxed structure and formation energy", "method": {"name": "r²SCAN+rVV10", "program": "dft", "known_error": "On compounds with a large volume per atom in our tests, it missed measured formation enthalpies by 0.06 eV per atom and volumes by 1.7% on average."}, "notes": ["A learned potential took the relaxation's first steps, and DFT finished it. No distortion of lower symmetry was looked for, except any that an order of spins or orbitals brings, so the crystal may be unstable against one.", "The values with spin–orbit coupling rest on a further run, with no atom moved. All the others leave it out.", "The hull is built from a list of measured and predicted phases of these elements, in the same method. Most of those were relaxed by a learned potential and then loosely by DFT, which in a few left the potential's cell as it was.", "A label such as Cs1 counts that element's sites, in the structure's order.", "The formation energy is relative to bcc Cs, double hcp La, fcc Ac and trigonal Te.", "Our list of phases has no other structure of this formula, so none was compared.", "Actinium has no stable isotope, so this crystal is radioactive.", "The gap in r²SCAN+rVV10 is typically 20 to 30% too narrow, by our tests.", "With spin–orbit coupling a gap in r²SCAN+rVV10 is usually too narrow, so it needn't be nearer the real one than the gap without."], "values": {"formation_energy_eV_per_atom": -1.771, "energy_above_hull_meV_per_atom": 1, "cohesive_energy_eV_per_atom": 4.21, "band_gap_eV": 2.05, "gap_is_direct": false, "least_direct_gap_eV": 2.3, "density_g_per_cm3": 5.44, "volume_Å3_per_atom": 44.67, "magnetic_order": "none", "formation_energy_with_spin_orbit_eV_per_atom": -1.766, "band_gap_with_spin_orbit_eV": 1.78, "least_direct_gap_with_spin_orbit_eV": 2.13, "dimensions_of_bonding": 3, "is_polar": false, "nearest_neighbours_Å": {"La–Te": 3.26, "Ac–Te": 3.34, "Cs–Te": 3.82}, "neighbours": {"Cs1": "6 Te (4 at 3.82 and 2 at 3.88 Å) [CsTe₆ octahedron, angles 76 to 104°]", "Cs2": "6 Te (2 at 3.82, 2 at 3.83 and 2 at 3.86 Å) [CsTe₆ octahedron, angles 76 to 103°]", "La": "6 Te (4 at 3.26 and 2 at 3.27 Å) [LaTe₆ octahedron]", "Ac": "6 Te at 3.34 Å [AcTe₆ octahedron, angles 85 to 94°]", "Te1": "1 La at 3.27 Å, 2 Ac at 3.34 Å and 3 Cs (2 at 3.83 and 1 at 3.88 Å)", "Te2": "1 La at 3.26 Å, 2 Ac at 3.34 Å and 3 Cs (2 at 3.82 and 1 at 3.86 Å)"}, "lowest_mixture_of_other_formulas": [{"formula": "CsAcTe2", "space_group": "R-3m", "share_of_atoms": 0.667, "formation_energy_eV_per_atom": -1.78, "structure_is_by_analogy": true}, {"formula": "CsLaTe2", "space_group": "R-3m", "share_of_atoms": 0.333, "formation_energy_eV_per_atom": -1.759, "structure_is_by_analogy": true}], "energy_above_that_mixture_meV_per_atom": 1}, "structure": {"cell": {"a": 8.352, "b": 14.466, "c": 9.3, "beta": 107.42}, "sites": [["Cs", "2a", 0, 0, 0], ["Cs", "4g", 0, 0.3314, 0], ["La", "2d", 0, 0.5, 0.5], ["Ac", "4h", 0, 0.1664, 0.5], ["Te", "4i", 0.2418, 0, 0.7034], ["Te", "8j", 0.2305, 0.3369, 0.7025]], "relaxed_in": "r²SCAN+rVV10", "before_relaxation": {"source": "a calculated one from the Alexandria database", "space_group": "C2/m", "cell": {"a": 8.424, "b": 14.59, "c": 9.396, "beta": 107.39}, "sites": [["Cs", "2a", 0, 0, 0], ["Cs", "4g", 0, 0.3318, 0], ["La", "2d", 0, 0.5, 0.5], ["Ac", "4h", 0, 0.1665, 0.5], ["Te", "4i", 0.2407, 0, 0.7003], ["Te", "8j", 0.2296, 0.3369, 0.6997]]}}, "notes_on_the_results": {"notes": ["Through its 6 Te, La shares edges with 6 Ac. Through its 6 Te, Ac shares edges with 3 La and 3 Ac. That count leaves out Cs.", "No moments survive from a start with parallel spins.", "The band gap is indirect, from Γ to the zone-boundary point k = (0, 1, 0). The least direct gap lies at a point near k = (0.5, 0.35, −0.45). Here k is in the reciprocal axes of the conventional cell."]}, "run_times": {"relaxation_and_ground_state": ["The learned potential PET-MAD, first guess at the structure, which DFT may not use (12 atoms): 16 s on 4 vCPUs (AMD EPYC).", "r²SCAN+rVV10 single point (12 atoms, 3×3×3 k-mesh, spin-polarised): 54 s on 16 vCPUs (Intel Xeon).", "r²SCAN+rVV10 single point (12 atoms, 16 k-points): 54 s on 4 vCPUs (Intel Xeon).", "r²SCAN+rVV10 relaxation, 2 runs (12 atoms): 68 s (84 k-points, 2 steps) and 2.5 min (3×3×3 k-mesh, 8 steps) on 16 vCPUs (Intel Xeon).", "r²SCAN+rVV10 single point with band energies, 3 runs (12 atoms, 3×3×3 k-mesh): from 22 s (bands at 34 k-points) to 45 s (bands at 72 k-points) on 16 vCPUs (Intel Xeon), summing to 1.8 min.", "r²SCAN+rVV10+SOC single point with band energies, 2 runs (12 atoms, 16 k-points): 2.8 min (bands at 11 k-points) and 47 min (with a search for the band edges over many further k-points) on 16 vCPUs (Intel Xeon).", "Together these used 15 vCPU-hours."]}}